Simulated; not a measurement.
{"material": "Ce(111) on SnO(001) (litharge structure)", "family": "metal films on ceramics with which they would react", "design": {"metal": "Ce(111)", "substrate": "SnO(001)"}, "method": "The DFT code. r²SCAN+rVV10 with PAW at 450 eV, with spin where the film is Fe, Co, Ni or Cr. A film of four planes (six for Ga, Sb and Bi) is strained to share a cell with the ceramic's slab, usually of up to 140 atoms. PET-MAD picks the best of 16 placings, and DFT relaxes the ceramic's upper half and the film's two nearest planes, with the rest of the film rigid. Barriers use the bulk's HSE06 band edges. Each material's crystal, surface energy and band edges were calculated once beforehand, and aren't among a design's timed runs.", "check_against_measurements": {"summary": "This method failed its check. On 45 pairs that would react, changes in the work of adhesion were 1.3 J/m² from those of liquid drops, mostly read at second hand, where 0.45 was allowed and predicting none gives 0.94. Under half of the large changes had the right sign. The drops' works were divided by 0.78, for temperature. A real drop lies on the products of its reaction, while this film lies on the unreacted crystal. The angle was not scored, and the height and any barrier are unchecked.", "properties": {}}, "no_result": "A structure did not settle.", "run_times": ["search of a film's placings with PET-MAD (140 atoms): 109 s on 16 vCPUs (AMD EPYC).", "r²SCAN+rVV10 relaxation of a slab, 8 runs (60 to 140 atoms): 3,373 to 6,546 s each on 16 vCPUs (AMD EPYC, Intel Xeon).", "r²SCAN+rVV10 relaxation of a slab (80 atoms): 40 s on 16 vCPUs (Intel Xeon)."]}